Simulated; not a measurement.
{"material": "amorphous SiO₂/largely crystalline HfO₂ with an oxide layer of 75% Ca and 25% Sr", "family": "dipole layers between amorphous silica and largely crystalline hafnia", "design": {"dopant": "Sr", "codopant": "Ca", "share": 75}, "added_cations_1e14_per_cm2": {"Ca": 5.44, "Sr": 1.81}, "method": "Learned potentials made this structure. NEP89 quenched the two films, and PET-MAD relaxed them, and then, with every mass set to 25 u, melted the middle of the stack at 5000 K, held it at 3200 K for 4.5 ps, cooled it to 1400 K in 9 ps and then to 100 K, and relaxed it. r²SCAN at 500 eV (PAW, Γ point, dipole correction) then relaxed it for up to 12 steps, towards 0.12 eV/Å. Atoms tagged 0 stayed where the potentials put them, and those tagged 2 moved as one body. The undoped stacks' and crystalline oxides' values were calculated beforehand in the DFT code, with the same PAW files. A threshold shift is the vacuum step of a blank, which is the same stack with a layer of HfO₂, less this stack's.", "check_against_measurements": "This method missed its check: for six elements, differences between mean shifts were 0.32 V off, where 0.25 was allowed and predicting no change gives 0.44. That supports a large change's direction, and not its size. The other quantities are unchecked. No measured shift was compared for Ca. Measured with Sr alone, in other stacks: the most negative of five caps of unknown dose (Kirsch et al., Applied Physics Letters, 2008), whose shifts were 0.25 to 0.6 V in size (Sivasubramani et al., VLSI Symposium 2007).", "limits": "There is no silicon channel, gate metal or fixed charge, and the layer was put at the interface by hand. The potentials have no explicit long-range electrostatics. PET-MAD's energies favour large dipoles more than r²SCAN's do, so it probably exaggerates differences between layers. The slab's free faces can set its gap. The melt's height is fixed by an assumed volume for each oxide, which the added thickness mostly repeats.", "note": "This is one small glass. Its step scatters from glass to glass by 0.6 to 1.2 V, depending on the layer, so only the mean of many is a prediction. A state's shares are as the DFT code divides it among the atoms, and another division would give other shares.", "zero_of_the_shifts": "The blank only adds HfO₂ to HfO₂, which should shift nothing, yet its vacuum step lies 0.26 ± 0.05 V from that of the stack with no layer, for an unknown cause. So the zero of these shifts is unsure by about that much, and those from the blank were mostly more negative than the measured ones.", "threshold_shift_of_all_cells_V": {"mean": -0.994, "standard_error": 0.088, "cells": 128, "mean_from_the_stack_with_no_layer": -0.729}, "r2SCAN": {"vacuum_step_hafnia_less_silica_eV": -0.216, "slab_gap_eV": 4.217, "highest_filled_state_shares": {"Si": 0.0, "O": 0.94, "Hf": 0.04, "Ca": 0.01, "Sr": 0.0}, "lowest_empty_state_shares": {"Si": 0.0, "O": 0.4, "Hf": 0.59, "Ca": 0.0, "Sr": 0.0}, "threshold_shift_V": -1.926, "largest_force_left_eV_per_angstrom": 0.092, "dopants": {"Ca": {"effective_coordination_number": 5.09, "oxygen_bond_angstrom": 2.327, "share_of_its_oxygens_on_Si": 0.55, "share_of_its_oxygens_on_Hf": 0.62}, "Sr": {"effective_coordination_number": 4.11, "oxygen_bond_angstrom": 2.47, "share_of_its_oxygens_on_Si": 0.6, "share_of_its_oxygens_on_Hf": 0.5}}, "Si_O_Si_bridges": 41, "oxygens_on_one_Si": 14, "O_O_bonds": 0}, "structure_from_the_learned_potentials": {"cell_angstrom": [10.5, 10.5, 29.0], "elements": "Si Si O O O Si O Si Si O O Si O O Si O O O O O O Si O O Si Si Si Si O O O Si O O O O Si O Si O O O O O Si O O O Si O O Si O Si O O Si O O O Si O Si O O O O O Si O Si O Hf O Hf O O O O O O O O O Hf Hf Hf Hf O O O O O O O Hf Hf Hf O O O O O Hf Hf O O O O Hf O Hf O O O Hf O Hf Hf O Hf O O Hf O O O O Hf Hf Hf O Hf O O O O O Hf O Hf O O O O Ca Ca Ca Ca Ca O O Sr O O Ca O Sr O O", "tags": "1101001110111000010010110100001001100010000000110111110001011111001110111111111111212121212221121122212222212222121221221212122121211121211112221111111111111111", "positions_angstrom": [[9.102, 6.271, 11.852], [5.713, 7.548, 9.622], [6.332, 1.3, 5.328], [4.735, 3.083, 13.4], [5.314, 8.679, 8.536], [4.929, 1.329, 6.182], [4.136, 1.972, 11.201], [7.969, 3.558, 10.689], [5.442, 6.406, 15.529], [9.841, 3.925, 7.055], [4.463, 4.464, 10.909], [1.299, 10.095, 11.745], [2.458, 4.939, 12.796], [1.359, 10.039, 5.575], [8.41, 9.022, 7.522], [3.289, 8.158, 5.755], [5.456, 6.79, 6.551], [8.345, 4.894, 11.474], [3.045, 9.826, 7.768], [9.927, 9.384, 7.093], [4.442, 6.776, 10.192], [8.284, 3.799, 7.517], [2.725, 0.161, 12.359], [0.304, 9.904, 13.06], [10.483, 0.13, 6.22], [9.2, 10.19, 13.189], [7.74, 1.018, 6.102], [6.879, 6.454, 7.246], [4.402, 2.863, 6.262], [0.426, 1.409, 7.09], [0.684, 0.838, 10.835], [3.821, 6.833, 6.534], [3.861, 0.31, 5.492], [6.586, 3.003, 11.374], [0.22, 3.157, 14.662], [8.003, 7.577, 6.917], [0.567, 2.962, 7.481], [3.082, 6.84, 8.012], [0.183, 2.331, 10.548], [7.867, 2.301, 7.089], [8.279, 9.181, 9.114], [9.19, 0.723, 5.349], [6.716, 6.516, 8.865], [3.444, 5.372, 5.908], [4.472, 10.071, 8.541], [1.948, 3.514, 6.907], [9.415, 1.347, 16.18], [4.213, 10.241, 10.123], [2.856, 9.693, 6.138], [9.164, 7.313, 10.53], [9.093, 2.394, 10.837], [3.733, 5.356, 9.734], [6.615, 8.196, 10.838], [9.382, 2.265, 14.831], [8.104, 3.951, 9.109], [0.556, 2.949, 9.1], [3.469, 4.04, 6.857], [4.212, 6.47, 16.594], [7.447, 10.14, 6.884], [8.346, 7.052, 12.972], [4.98, 3.225, 11.778], [6.91, 6.787, 16.156], [1.442, 4.927, 11.608], [0.97, 3.34, 11.564], [3.98, 4.497, 8.362], [5.157, 0.792, 7.716], [2.12, 5.412, 10.171], [1.462, 8.78, 10.922], [4.198, 0.402, 11.624], [7.414, 4.981, 6.821], [8.205, 8.62, 10.618], [8.32, 9.509, 14.327], [7.831, 4.767, 15.963], [8.031, 3.194, 14.701], [7.938, 9.9, 19.51], [2.994, 1.926, 16.209], [0.588, 5.616, 17.996], [7.616, 1.306, 18.625], [5.756, 4.816, 15.239], [9.419, 8.559, 20.102], [5.746, 2.144, 16.146], [9.572, 3.517, 19.85], [2.461, 9.56, 23.663], [3.839, 8.643, 18.016], [2.459, 2.876, 22.138], [2.805, 1.97, 18.174], [5.958, 8.125, 22.143], [0.537, 4.871, 16.075], [4.209, 6.722, 21.657], [5.969, 9.166, 19.953], [9.46, 9.557, 23.668], [7.709, 9.244, 21.85], [2.458, 1.5, 23.61], [4.61, 1.013, 18.662], [5.011, 7.212, 14.213], [4.211, 0.211, 23.235], [2.355, 7.163, 17.706], [9.45, 2.148, 18.059], [2.46, 6.751, 23.613], [0.709, 9.244, 21.847], [0.712, 6.723, 21.656], [7.82, 8.938, 17.904], [0.709, 3.994, 21.845], [5.959, 2.877, 22.138], [7.71, 0.21, 23.236], [2.457, 4.309, 23.664], [7.708, 6.724, 21.657], [2.592, 3.233, 20.011], [4.208, 1.473, 21.654], [7.71, 5.46, 23.236], [0.712, 1.472, 21.652], [9.46, 2.876, 22.137], [0.961, 2.884, 18.08], [5.961, 4.305, 23.667], [9.42, 3.864, 16.922], [4.209, 5.46, 23.238], [7.711, 1.472, 21.653], [4.348, 4.798, 19.765], [0.71, 5.46, 23.235], [9.46, 6.747, 23.61], [0.697, 9.475, 19.563], [4.21, 3.994, 21.85], [9.444, 5.859, 15.419], [9.46, 8.126, 22.142], [2.676, 5.77, 19.239], [4.213, 9.247, 21.846], [9.46, 1.496, 23.606], [2.201, 0.357, 19.185], [2.461, 8.127, 22.14], [4.002, 9.782, 19.598], [0.71, 0.211, 23.234], [0.845, 8.497, 17.892], [4.238, 3.508, 15.815], [9.88, 0.426, 19.08], [5.959, 9.554, 23.672], [1.479, 6.811, 15.912], [9.46, 4.307, 23.665], [2.443, 8.468, 20.126], [6.052, 2.402, 18.139], [9.077, 1.301, 13.49], [0.939, 4.367, 19.498], [5.961, 1.494, 23.605], [7.71, 3.994, 21.848], [5.957, 6.746, 23.613], [0.192, 5.895, 11.919], [7.674, 4.997, 19.764], [6.576, 8.443, 13.234], [5.918, 7.742, 18.032], [2.154, 2.759, 13.62], [6.475, 1.591, 14.036], [2.512, 4.416, 15.358], [5.387, 0.006, 12.621], [1.112, 7.534, 9.093], [7.102, 4.1, 17.737], [8.524, 9.756, 11.72], [2.842, 6.538, 14.219], [5.862, 3.31, 20.039], [9.374, 8.212, 16.158], [5.746, 6.043, 19.426], [4.206, 3.66, 17.898]]}, "structure_after_r2SCAN": {"cell_angstrom": [10.5, 10.5, 29.0], "elements": "Si Si O O O Si O Si Si O O Si O O Si O O O O O O Si O O Si Si Si Si O O O Si O O O O Si O Si O O O O O Si O O O Si O O Si O Si O O Si O O O Si O Si O O O O O Si O Si O Hf O Hf O O O O O O O O O Hf Hf Hf Hf O O O O O O O Hf Hf Hf O O O O O Hf Hf O O O O Hf O Hf O O O Hf O Hf Hf O Hf O O Hf O O O O Hf Hf Hf O Hf O O O O O Hf O Hf O O O O Ca Ca Ca Ca Ca O O Sr O O Ca O Sr O O", "tags": "1101001110111000010010110100001001100010000000110111110001011111001110111111111111212121212221121122212222212222121221221212122121211121211112221111111111111111", "positions_angstrom": [[9.245, 6.329, 11.781], [5.757, 7.58, 9.642], [6.332, 1.3, 5.328], [4.912, 3.258, 13.335], [5.314, 8.679, 8.536], [4.929, 1.329, 6.182], [4.187, 2.105, 11.204], [8.069, 3.602, 10.688], [5.797, 6.557, 15.259], [9.841, 3.925, 7.055], [4.619, 4.572, 10.797], [1.469, 10.13, 11.72], [2.654, 4.961, 12.66], [1.359, 10.039, 5.575], [8.41, 9.022, 7.522], [3.289, 8.158, 5.755], [5.456, 6.79, 6.551], [8.474, 4.946, 11.453], [3.045, 9.826, 7.768], [9.927, 9.384, 7.093], [4.436, 6.871, 10.188], [8.284, 3.799, 7.517], [2.856, 0.259, 12.359], [0.465, 9.837, 13.007], [10.483, 0.13, 6.22], [9.401, 10.31, 13.068], [7.74, 1.018, 6.102], [6.879, 6.454, 7.246], [4.402, 2.863, 6.262], [0.426, 1.409, 7.09], [0.78, 0.842, 10.822], [3.821, 6.833, 6.534], [3.861, 0.31, 5.492], [6.69, 3.058, 11.373], [0.569, 3.364, 14.458], [8.003, 7.577, 6.917], [0.567, 2.962, 7.481], [3.082, 6.84, 8.012], [0.257, 2.339, 10.564], [7.867, 2.301, 7.089], [8.279, 9.181, 9.114], [9.19, 0.723, 5.349], [6.716, 6.516, 8.865], [3.444, 5.372, 5.908], [4.472, 10.071, 8.541], [1.948, 3.514, 6.907], [9.874, 1.511, 15.927], [4.262, 10.342, 10.107], [2.856, 9.693, 6.138], [9.302, 7.322, 10.416], [9.165, 2.421, 10.83], [3.759, 5.444, 9.676], [6.698, 8.208, 10.838], [9.763, 2.43, 14.592], [8.104, 3.951, 9.109], [0.556, 2.949, 9.1], [3.469, 4.04, 6.857], [4.636, 6.425, 16.391], [7.447, 10.14, 6.884], [8.486, 7.247, 12.799], [5.084, 3.358, 11.712], [7.269, 7.0, 15.816], [1.538, 4.93, 11.571], [1.059, 3.358, 11.54], [3.98, 4.497, 8.362], [5.157, 0.792, 7.716], [2.152, 5.434, 10.115], [1.717, 8.827, 10.898], [4.307, 0.526, 11.591], [7.414, 4.981, 6.821], [8.303, 8.606, 10.619], [8.476, 9.771, 14.236], [8.221, 4.978, 15.664], [8.414, 3.35, 14.454], [8.457, 10.092, 19.201], [3.435, 2.145, 15.899], [0.992, 5.856, 17.798], [8.111, 1.517, 18.308], [6.187, 5.02, 14.833], [9.93, 8.736, 19.785], [6.149, 2.392, 15.863], [10.076, 3.647, 19.566], [2.979, 9.704, 23.339], [4.367, 8.786, 17.677], [2.976, 3.02, 21.813], [3.28, 2.15, 17.875], [6.476, 8.269, 21.819], [0.925, 5.055, 15.896], [4.727, 6.866, 21.333], [6.485, 9.357, 19.622], [9.978, 9.7, 23.343], [8.226, 9.388, 21.526], [2.976, 1.644, 23.286], [5.098, 1.178, 18.327], [5.221, 7.416, 14.039], [4.729, 0.355, 22.91], [2.815, 7.345, 17.471], [9.959, 2.324, 17.795], [2.977, 6.894, 23.288], [1.227, 9.388, 21.523], [1.23, 6.867, 21.332], [8.347, 9.131, 17.598], [1.227, 4.138, 21.52], [6.477, 3.021, 21.813], [8.228, 0.354, 22.912], [2.974, 4.453, 23.34], [8.225, 6.868, 21.332], [3.07, 3.378, 19.711], [4.726, 1.617, 21.329], [8.227, 5.604, 22.912], [1.229, 1.616, 21.327], [9.977, 3.02, 21.813], [1.453, 3.151, 17.728], [6.478, 4.449, 23.342], [9.768, 4.077, 16.712], [4.726, 5.604, 22.914], [8.228, 1.616, 21.328], [4.857, 4.976, 19.477], [1.228, 5.604, 22.911], [9.977, 6.891, 23.286], [1.204, 9.667, 19.278], [4.727, 4.138, 21.525], [9.856, 6.055, 15.16], [9.977, 8.27, 21.817], [3.153, 5.907, 18.961], [4.73, 9.39, 21.522], [9.977, 1.64, 23.282], [2.711, 0.527, 18.886], [2.978, 8.27, 21.816], [4.513, 9.942, 19.256], [1.228, 0.355, 22.909], [1.357, 8.736, 17.587], [4.646, 3.807, 15.58], [10.389, 0.617, 18.799], [6.476, 9.698, 23.347], [1.896, 6.999, 15.692], [9.978, 4.451, 23.34], [2.952, 8.604, 19.778], [6.516, 2.589, 17.83], [9.486, 1.431, 13.274], [1.439, 4.554, 19.237], [6.478, 1.638, 23.28], [8.228, 4.138, 21.523], [6.474, 6.889, 23.288], [0.317, 5.933, 11.921], [8.175, 5.145, 19.438], [6.762, 8.704, 13.199], [6.458, 7.91, 17.751], [2.509, 2.774, 13.621], [6.785, 1.815, 13.819], [2.862, 4.611, 15.184], [5.549, 0.167, 12.526], [1.156, 7.621, 9.101], [7.424, 4.378, 17.408], [8.685, 9.819, 11.629], [3.114, 6.677, 13.92], [6.375, 3.492, 19.73], [9.927, 8.44, 15.876], [6.249, 6.233, 19.166], [4.654, 3.811, 17.662]]}, "run_times": ["melt and quench of 2 cells with the learned potential PET-MAD, 64 runs (160 atoms): 1,913 to 5,039 s each on 4 vCPUs (AMD EPYC, Intel Xeon).", "r²SCAN relaxation, 128 runs (160 atoms): 140 to 830 s each on 16 vCPUs (AMD EPYC, Intel Xeon).", "HSE06 single point, 4 runs (160 atoms): 437 to 638 s each on 16 vCPUs (AMD EPYC)."]}